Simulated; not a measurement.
{"formula": "BaSbS2F", "space_group": "P4/nmm", "property": "effective masses", "method": {"name": "r²SCAN without spin–orbit coupling or phonons, as the bare bands' conductivity masses, averaged over each edge's carriers at 300 K", "program": "The DFT code and BoltzTraP2 26.3.1", "known_error": "In our tests against HSE06 with spin–orbit coupling, r²SCAN's mean masses were 8% off for the electrons of 12 semiconductors and 13% off for the holes of nine, which were mostly too light."}, "notes": ["A carrier's mass is the harmonic mean over directions.", "The distance to the next band is the least at one k-point, among the states within 0.1 eV of the edge.", "Spin–orbit coupling on its heavy atoms can change the masses markedly.", "Coordinates of k are in the reciprocal axes of the conventional cell."], "caution": "The crystal's structure or ground state is in some doubt; see the notes after the results.", "structure": {"origin_choice": 2, "cell": {"a": 4.101, "c": 14.302}, "sites": [["Ba", "2c", 0.25, 0.25, 0.1139], ["Sb", "2c", 0.25, 0.25, 0.6275], ["S", "2c", 0.25, 0.25, 0.3847], ["S", "2c", 0.25, 0.25, 0.7934], ["F", "2a", 0.75, 0.25, 0]], "relaxed_in": "r²SCAN", "starting_structure": "a calculated one from the Open Quantum Materials Database"}, "values": {"electron_mass_mₑ": 0.18, "electron_masses_by_direction_mₑ": {"in the ab plane": 0.12, "along c": 31}, "electron_density_of_states_mass_mₑ": 1.1, "effective_density_of_conduction_states_at_300_K_per_cm3": 3.1e+19, "conduction_bottom_at": "near k = (0.48, 0, 0)", "distance_to_the_next_conduction_band_eV": 0.0, "hole_mass_mₑ": 0.14, "hole_masses_by_direction_mₑ": {"in the ab plane": 0.096, "along c": 21}, "hole_density_of_states_mass_mₑ": 0.97, "effective_density_of_valence_states_at_300_K_per_cm3": 2.4e+19, "valence_top_at": "near k = (0.48, 0, 0)", "distance_to_the_next_valence_band_eV": 0.0}, "ground_state": {"method": "r²SCAN", "program": "dft", "energy_above_hull_meV_per_atom": 96, "magnetic_order": "none"}, "notes_on_the_results": {"notes": ["The remaining notes are on the crystal's structure and ground state.", "The crystal lies 96 meV per atom above another structure of this formula, one built by analogy with a form of BaSbSe₂F, in space group P-1.", "In r²SCAN, a gap as narrow as this crystal's is often half the real one, or less."]}, "run_times": {"this_property": ["r²SCAN single point with band energies, 3 runs (10 atoms, 128 k-points): from 10 s (bands at 1 k-point) to 23 s (bands at 81 k-points) on 4 vCPUs (AMD EPYC), summing to 52 s.", "r²SCAN single point with band energies, 4 runs (10 atoms, 128 k-points): from 9 s (bands at 239 k-points) to 14 s (bands at 320 k-points) on 16 vCPUs (AMD EPYC), summing to 48 s.", "BoltzTraP2, band interpolation and Boltzmann transport (10 atoms, 6 bands, 564 irreducible k-points): 10 s on 4 vCPUs (AMD EPYC).", "Together these used 17 vCPU-minutes."]}}